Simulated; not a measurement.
{"formula": "MnRh5", "space_group": "Cmmm", "property": "magnetic moments under pressure", "method": {"name": "r²SCAN, from cells of slightly less and more volume with the shape and atoms relaxed, at 0 K", "program": "dft", "known_error": "In our tests of r²SCAN on three strongly magnetic metals, the net moment's fall with pressure was within 12% of the measured one in two of them, but three times too small in YFe₂, and in 29 crystals whose d ln m/d ln V was 1 or more, another meta-GGA found no magnetic order in half, and typically differed by a factor of two in the rest."}, "notes": ["The remaining notes are on the crystal's structure and ground state.", "r²SCAN can give a metal moments that are too large, or that the real one lacks, and can choose the wrong order."], "values": {"log_moment_slope_with_log_volume": 1.5, "hydrostatic_bulk_modulus_GPa": 230}, "structure": {"cell": {"a": 3.796, "b": 11.438, "c": 3.796}, "sites": [["Mn", "2a", 0, 0, 0], ["Rh", "2c", 0.5, 0, 0.5], ["Rh", "4i", 0, 0.3327, 0], ["Rh", "4j", 0, 0.167, 0.5]], "relaxed_in": "r²SCAN", "starting_structure": "a calculated one from the Alexandria database"}, "ground_state": {"method": "r²SCAN", "program": "dft", "energy_above_hull_meV_per_atom": 18, "magnetic_order": "ferromagnetic"}, "notes_on_the_results": {"notes": ["With 2% less and more volume (steps of 0.02 in ln V), and the shape and atoms relaxed, in the same magnetic order, the pressure changes by +4.83 and −4.37 GPa, which is a bulk modulus of 230 GPa. Each 1% of volume changes a by 0.32%, b by 0.36% and c by 0.32%.", "The integral of the spin density's size, which is 0.96 μB per atom, changes by −3.02% when squeezed and by +2.98% when stretched, so d ln m/d ln V is 1.50. The net moment changes by +0.005 and −0.012 μB per formula unit."]}, "run_times": {"this_property": ["r²SCAN relaxation in a fixed cell, 6 runs (6 atoms, 972 k-points, spin-polarised): from 10 s to 26 s (both of those: 3 steps) on 16 vCPUs, summing to 1.8 min."]}}